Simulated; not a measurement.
{"material": "amorphous Ge₂₄As₂₂S₂₉Se₂₅", "family": "selector and phase-change alloys", "design": {"base": "Ge", "second": "As", "second_percent": 22, "third": "S", "third_percent": 29, "fourth": "Se", "fourth_percent": 25}, "nominal_atomic_percent": {"As": 22.0, "Ge": 24.0, "S": 29.0, "Se": 25.0}, "method": "One cell of this glass, which learned potentials quenched from the melt and DFT then relaxed. One cell's values scatter about the glass's. The melts were cooled under a load, which was chosen to bring six trial glasses near their measured densities. So fast a quench leaves more disorder than a real glass has, and the composition may really crystallise or unmix. VASP then calculated the cells in r²SCAN+rVV10 at one k-point, without spin. A cell counts as relaxed if no force is over 0.15 eV/Å. A learned potential proposes how the ions follow a strain or a field, and directions in which it slides are pinned. That can leave one cell's modulus a fifth too high. The moduli are Voigt's averages, an upper bound. Neighbours are counted within 0.4 Å of the sum of their covalent radii but not across four-membered rings, and their means are over the atoms. The mean bond length averages each kind of bond's median. The formation energy is from the elements' crystals and molecules, whose runs had their own cutoff and k-meshes, with no correction. The electrons' responses are plain r²SCAN's. The spectrum is of independent electrons on a finer mesh, with the empty bands raised by HSE06's shift. Tauc's line is fitted where α is 100,000 to 400,000 per cm. The index is at 1550 nm, from that spectrum alone. The index leaves out the defects' absorption, below the Tauc gap or under 0.25 eV in r²SCAN. A nearly gapless cell's index can be a fifth from the others'.", "check_against_measurements": {"summary": "Against measurements on chalcogenide films and glasses, this method's mean error, and its root-mean-square error in a change, were: density 3% low and 4% (32 cases, and 1 with no value); Young's modulus 14% low and 20% (32 cases); index 7% high and 11% (18 cases); dielectric constant κ 4% high and 24% (8 cases, and 2 with no value); Tauc gap 22% low and 29% (27 cases). Over amorphous materials of all sorts, they were 1% high and 2% for 50 bond lengths, and 1% high and 13% for 53 coordination numbers. Between like materials the Tauc gap did no better than predicting no change. There were too few cases to judge dielectric constant κ. No formation energy or thermal conductivity was compared.", "properties": {"density": {"bar": "met", "least_change_taken_as_resolved": "10%"}, "Young's modulus": {"bar": "missed, with an error in a change of 20%, against a bar of 13% and 44% for predicting no change", "least_change_taken_as_resolved": "22%"}, "refractive index": {"bar": "missed, with an error in a change of 11%, against a bar of 3.5% and 22% for predicting no change", "least_change_taken_as_resolved": "13%"}, "mean bond length": {"bar": "missed, with an error in a change of 2.7% among films, against a bar of 2% and 22% for predicting no change", "least_change_taken_as_resolved": "4%"}, "mean coordination number": {"bar": "missed, with an error in a change of 13% (15% among films), against a bar of 10% and 69% for predicting no change", "least_change_taken_as_resolved": "17%"}}, "failed": {"Tauc gap, between like materials": "an error in a change of 29%, against a bar of 9% and 24% for predicting no change"}}, "atoms_in_the_cell": {"As": 22, "Ge": 24, "S": 29, "Se": 25}, "density_g_per_cm3": 3.869, "youngs_modulus_gpa": 21.35, "mean_coordination": 2.7, "mean_bond_length_angstrom": 2.355, "formation_energy_ev_per_atom": -0.146, "bulk_modulus_gpa": 15.155, "shear_modulus_gpa": 8.437, "failures": [], "structure_from_the_learned_potential": {"cubic_cell_side_angstrom": 13.957, "positions_angstrom": {"As": [[1.875, 11.912, 2.638], [2.209, 4.099, 13.499], [5.479, 3.879, 4.162], [6.65, 11.375, 3.513], [8.603, 13.198, 0.806], [8.225, 0.392, 6.853], [12.913, 13.169, 10.341], [0.142, 5.284, 0.273], [11.538, 11.844, 12.818], [12.123, 4.515, 12.953], [13.864, 1.816, 6.428], [6.889, 12.169, 13.295], [1.272, 5.341, 3.734], [11.543, 2.627, 6.052], [6.056, 11.948, 5.846], [0.128, 13.548, 1.907], [8.235, 11.863, 7.086], [3.419, 13.109, 4.252], [9.201, 4.425, 1.93], [5.486, 13.504, 2.893], [3.74, 5.984, 12.896], [4.874, 13.032, 0.543]], "Ge": [[7.394, 6.455, 13.671], [8.465, 2.172, 2.694], [1.575, 8.409, 1.626], [3.797, 11.023, 1.327], [0.241, 9.491, 8.546], [3.769, 1.469, 10.536], [9.895, 6.686, 5.006], [5.383, 4.269, 12.141], [11.881, 12.129, 7.604], [8.873, 5.834, 8.3], [9.606, 1.015, 8.781], [1.57, 4.381, 11.14], [10.297, 0.583, 5.519], [6.867, 2.851, 9.279], [5.175, 10.944, 8.565], [7.027, 5.306, 2.823], [8.436, 8.734, 3.09], [2.602, 1.482, 3.815], [1.316, 7.458, 6.625], [2.759, 11.58, 10.119], [9.223, 9.478, 13.494], [0.262, 1.322, 12.787], [2.194, 4.321, 5.975], [8.411, 7.677, 10.638]], "S": [[6.583, 7.567, 11.935], [2.238, 2.822, 9.654], [3.431, 12.353, 8.146], [4.385, 10.064, 10.448], [0.849, 10.414, 10.496], [5.823, 4.654, 10.004], [10.879, 10.548, 0.624], [6.073, 6.832, 1.461], [1.807, 0.905, 1.409], [9.581, 5.768, 10.436], [10.567, 12.92, 9.382], [10.395, 8.737, 4.323], [11.382, 12.528, 5.489], [0.335, 1.781, 4.21], [9.592, 9.495, 11.287], [7.368, 4.27, 13.262], [12.998, 1.31, 10.744], [8.481, 1.853, 10.531], [0.202, 7.234, 8.555], [7.173, 11.783, 9.086], [13.784, 13.079, 8.205], [7.037, 2.282, 4.436], [7.224, 10.118, 0.3], [7.654, 1.28, 0.784], [10.043, 0.691, 3.282], [10.689, 6.223, 7.03], [3.206, 6.213, 6.59], [3.279, 2.442, 5.984], [4.709, 2.134, 12.469]], "Se": [[12.293, 2.378, 0.098], [3.965, 3.034, 2.487], [9.55, 7.268, 0.395], [0.183, 4.157, 7.128], [4.841, 9.837, 3.127], [10.782, 4.994, 3.602], [10.113, 13.729, 12.911], [5.432, 9.74, 6.558], [7.804, 3.919, 7.338], [0.871, 9.884, 3.393], [13.84, 3.97, 2.251], [5.318, 1.113, 8.744], [2.725, 6.443, 10.774], [11.891, 9.819, 8.012], [1.818, 9.761, 6.803], [2.731, 13.452, 11.579], [13.602, 7.601, 0.488], [7.495, 6.847, 4.701], [13.838, 7.005, 4.732], [13.783, 12.728, 13.514], [13.169, 4.708, 10.822], [11.255, 2.659, 8.428], [2.889, 6.569, 2.458], [7.651, 7.887, 8.426], [2.809, 9.454, 13.842]]}}, "structure_relaxed_by_dft": {"cubic_cell_side_angstrom": 13.928, "positions_angstrom": {"As": [[1.929, 11.964, 2.724], [2.165, 3.557, 13.3], [5.556, 3.828, 4.064], [6.677, 11.357, 3.402], [8.788, 13.022, 0.869], [8.206, 0.354, 6.739], [13.542, 13.246, 10.821], [0.578, 5.328, 0.239], [11.906, 11.981, 12.54], [12.426, 4.985, 12.858], [0.116, 1.726, 6.518], [6.932, 12.256, 13.261], [1.038, 5.436, 3.674], [11.669, 2.501, 6.16], [6.065, 11.909, 5.751], [0.106, 13.587, 2.085], [8.207, 11.78, 7.034], [3.462, 13.201, 4.27], [9.237, 4.446, 1.984], [5.525, 13.522, 2.867], [3.76, 5.58, 12.957], [4.845, 13.052, 0.563]], "Ge": [[7.32, 6.3, 13.575], [8.567, 2.14, 2.633], [1.197, 8.513, 1.697], [3.759, 10.978, 1.29], [0.207, 9.487, 8.67], [3.937, 1.301, 10.395], [9.741, 6.793, 4.89], [5.494, 4.052, 12.069], [11.72, 12.147, 7.931], [8.797, 5.888, 8.173], [9.512, 0.851, 8.764], [1.623, 4.154, 11.021], [10.358, 0.519, 5.544], [6.867, 2.813, 9.119], [5.077, 10.879, 8.44], [7.083, 5.36, 2.854], [8.87, 9.047, 2.529], [2.636, 1.601, 3.764], [1.33, 7.518, 6.703], [2.769, 11.479, 10.152], [8.944, 9.451, 13.38], [0.113, 1.543, 12.939], [2.123, 4.499, 5.765], [8.297, 7.69, 10.556]], "S": [[6.466, 7.403, 11.845], [2.307, 2.571, 9.529], [3.349, 12.353, 8.181], [4.343, 9.883, 10.29], [0.829, 10.402, 10.628], [5.802, 4.567, 9.921], [10.219, 10.414, 0.973], [5.936, 6.594, 1.357], [1.691, 1.06, 1.49], [9.546, 5.834, 10.3], [10.211, 12.758, 9.48], [10.625, 8.612, 3.974], [11.423, 12.45, 5.709], [0.379, 1.771, 4.273], [9.478, 9.514, 11.222], [7.507, 4.131, 13.156], [12.708, 1.35, 11.059], [8.376, 1.788, 10.451], [0.263, 7.243, 8.669], [7.067, 11.697, 9.005], [13.601, 13.127, 8.506], [7.119, 2.246, 4.37], [6.84, 10.067, 13.852], [7.802, 1.194, 0.745], [10.259, 0.777, 3.279], [10.587, 6.471, 6.952], [3.2, 6.292, 6.612], [3.293, 2.614, 5.837], [5.111, 1.844, 12.226]], "Se": [[12.055, 2.727, 0.114], [4.123, 2.972, 2.336], [9.423, 7.222, 0.239], [0.254, 4.104, 7.158], [4.931, 9.769, 2.978], [10.48, 4.73, 3.991], [10.344, 13.716, 12.998], [5.234, 9.741, 6.382], [7.814, 3.923, 7.204], [0.957, 10.02, 3.61], [13.31, 3.975, 1.848], [5.356, 1.058, 8.476], [2.804, 6.219, 10.851], [11.829, 9.799, 8.198], [1.748, 9.844, 6.917], [3.089, 13.298, 11.634], [13.097, 7.99, 0.859], [7.375, 6.887, 4.704], [13.738, 7.066, 4.909], [0.039, 12.776, 13.645], [13.186, 4.643, 10.686], [11.14, 2.554, 8.471], [2.694, 6.78, 2.592], [7.486, 7.895, 8.357], [2.624, 9.439, 13.881]]}}, "run_times": ["melt and quench on a learned NEP in LAMMPS, and an anneal on PET-MAD-S 1.6, 6 runs (100 atoms): 1,397 to 1,428 s each on 4 vCPUs (AMD EPYC).", "r²SCAN+rVV10 relaxation in VASP, 6 runs (100 atoms): 329 to 1,919 s each on 16 vCPUs (AMD EPYC).", "r²SCAN response to a field in VASP, 4 runs (100 atoms): 1,949 to 3,004 s each on 16 vCPUs (AMD EPYC).", "r²SCAN+rVV10 force constants in VASP, 4 runs (100 atoms): 529 to 1,184 s each on 16 vCPUs (AMD EPYC, Intel Xeon).", "r²SCAN+rVV10 elastic constants in VASP, 6 runs (100 atoms): 561 to 1,494 s each on 16 vCPUs (AMD EPYC, Intel Xeon).", "HSE06 levels in VASP, 4 runs (100 atoms): 161 to 189 s each on 16 vCPUs (AMD EPYC, Intel Xeon).", "r²SCAN optical spectrum in VASP, 4 runs (100 atoms): 459 to 849 s each on 16 vCPUs (AMD EPYC)."]}